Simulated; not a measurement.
{"formula": "PdAs", "space_group": "Pnma", "property": "relaxed structure and formation energy", "method": {"name": "r²SCAN", "program": "dft", "known_error": "On compounds other than oxides and halides in our tests, it missed measured formation enthalpies by 0.06 eV per atom and volumes by 1.6% on average. Its competing phases and elements may have used any of our builds. Put on one zero, their energies agreed within 0.13 meV per atom in nine of ten, but about one magnetic run in fifty ended in another state."}, "notes": ["A learned potential took the relaxation's first steps, and DFT finished it. No distortion of lower symmetry was looked for, except any that an order of spins or orbitals brings, so the crystal may be unstable against one.", "The hull is built from a list of measured and predicted phases of these elements, in the same method. Most of those were relaxed by a learned potential and then loosely by DFT, which in a few left the potential's cell as it was.", "In our tests the cohesive energies of 22 transition metals missed by 0.4 eV per atom on average, and a compound carries its elements' errors in proportion.", "The states at the Fermi level are averaged over about 0.1 eV."], "values": {"formation_energy_eV_per_atom": -0.295, "energy_above_hull_meV_per_atom": 65, "cohesive_energy_eV_per_atom": 3.78, "band_gap_eV": 0.0, "states_at_fermi_level_per_eV_per_atom": 0.45, "unenhanced_sommerfeld_coefficient_mJ_per_K2_per_mol_of_atoms": 1.05, "density_g_per_cm3": 8.7, "volume_Å3_per_atom": 17.3, "magnetic_order": "none", "dimensions_of_bonding": 3, "is_polar": false, "nearest_neighbours_Å": {"Pd–As": 2.56}, "neighbours": {"Pd": "6 As at 2.56 to 2.63 Å and 2 Pd at 2.86 Å [PdAs₆ octahedron, angles 78 to 97°]", "As": "6 Pd at 2.56 to 2.63 Å"}, "lowest_mixture_of_other_formulas": [{"formula": "PdAs2", "space_group": "Pa-3", "share_of_atoms": 0.545, "formation_energy_eV_per_atom": -0.345, "structure_is_from": "the Materials Project"}, {"formula": "Pd7As3", "space_group": "R-3", "share_of_atoms": 0.455, "formation_energy_eV_per_atom": -0.376, "structure_is_by_analogy": true}], "energy_above_that_mixture_meV_per_atom": 65}, "structure": {"cell": {"a": 5.665, "b": 3.81, "c": 6.411}, "sites": [["Pd", "4c", 0.0119, 0.25, 0.2202], ["As", "4c", 0.2187, 0.25, 0.5843]], "relaxed_in": "r²SCAN", "before_relaxation": {"source": "a calculated one from the Alexandria database", "space_group": "Pnma", "cell": {"a": 5.738, "b": 3.886, "c": 6.296}, "sites": [["Pd", "4c", 0.0146, 0.25, 0.1998], ["As", "4c", 0.1986, 0.25, 0.5857]]}}, "notes_on_the_results": {"notes": ["Through its 6 As, Pd shares faces with 2 Pd, edges with 6 Pd, and corners with 12 Pd (Pd–As–Pd 124 to 133°).", "The formation energy is relative to fcc Pd (ferromagnetic in r²SCAN, unlike the real metal; the moments lower that metal by about 10 meV per Pd atom) and black As (not its usual form).", "Another structure of this formula, one built by analogy with a form of NiAs, in space group Cmc2_1, lies 12 meV per atom below the crystal. That structure has a formation energy of −0.307 eV per atom and 17.4 Å³ per atom, and is listed with 12 atoms in its primitive cell. On its own mesh of k-points, that structure's gap is zero in r²SCAN.", "No lower state came from starting with parallel spins."]}, "run_times": {"relaxation_and_ground_state": ["The learned potential PET-MAD, first guess at the structure, which DFT may not use (8 atoms): 17 s on 4 vCPUs (AMD EPYC).", "r²SCAN single point, 5 runs (8 atoms): from 14 s (72 k-points, spin-polarised) to 32 s (648 k-points) on 4 vCPUs (Intel Xeon), summing to 1.8 min.", "r²SCAN relaxation, 2 runs (8 atoms): 8 s (648 k-points, 5 steps) and 28 s (280 k-points, 8 steps) on 16 vCPUs.", "r²SCAN single point with band energies (8 atoms, 320 k-points, bands at 290 k-points): 6 s on 16 vCPUs (AMD EPYC).", "Together these used 19 vCPU-minutes."]}}